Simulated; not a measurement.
{"formula": "Sr3Ni6Sb4P2", "space_group": "Immm", "property": "Mössbauer parameters", "of": {"nucleus": "121Sb"}, "method": {"name": "r²SCAN", "program": "dft", "known_error": "In our tests its isomer shifts missed 16 measured ones by 0.5 mm/s on average, and its quadrupole couplings missed 83 measured ones of various elements, three of them Sb's, by 10% in the median."}, "notes": ["The parameters are for atoms at rest. Velocities are for the γ ray of 37.13 keV. The coupling is eQVzz, for the ground level's tabulated quadrupole moment Q of −543 mb (Stone, IAEA, INDC(NDS)-0833, 2021).", "The isomer shift is against InSb, from the density at the nucleus by a straight line that is fitted to the measured shifts of 16 sites. In our tests that line put InSb itself at +0.47 mm/s, and not at zero. How well it ranks similar crystals hasn't been tested.", "Spin–orbit coupling is left out, which can move the gradients at and beside Sb. In our tests it moved some heavy elements' by next to nothing, and Bi's in Bi₂Se₃ by over half."], "values": {"sites": {"Sb": {"isomer_shift_mm_per_s": 0.8, "quadrupole_coupling_mm_per_s": -9.89, "Vzz_1e21_V_per_m2": 22.6, "asymmetry": 0.02, "Vzz_axis": "at 65° to its shortest bond (to Ni)"}}}, "structure": {"cell": {"a": 4.192, "b": 10.709, "c": 12.883}, "sites": [["Sr", "2a", 0, 0, 0], ["Sr", "4i", 0, 0, 0.3338], ["Ni", "4h", 0, 0.2127, 0.5], ["Ni", "8l", 0, 0.2706, 0.1338], ["Sb", "8l", 0, 0.3464, 0.3273], ["P", "4g", 0, 0.3895, 0]], "relaxed_in": "r²SCAN", "starting_structure": "a calculated one, made by putting other elements into a structure from the Materials Project or the Crystallography Open Database and relaxing it with the learned potential PET-OMat"}, "ground_state": {"method": "r²SCAN", "program": "dft", "energy_above_hull_meV_per_atom": 63, "magnetic_order": "none"}, "notes_on_the_results": {"notes": ["By Löwdin's projections, Sb's valence shell holds 1.56 s and 3.65 p electrons, of which the p orbital along the axis of Vzz holds 1.07 electrons, and the two across it 1.29 each on average. These counts move charge from anions to cations, so they compare only between sites with like neighbours, and to about 0.03 electron. In our tests such counts followed large changes of a gradient, but not always those of about 10%. In a few test crystals an s electron was worth about −19 mm/s of shift, and a p electron +1."]}, "run_times": {"this_property": ["r²SCAN single point with electric field gradients, 2 runs (15 atoms): 24 s (288 k-points) and 37 s (648 k-points) on 16 vCPUs (Intel Xeon).", "r²SCAN single point (15 atoms, 288 k-points): 26 s on 16 vCPUs (Intel Xeon).", "Together these used 23 vCPU-minutes."]}}